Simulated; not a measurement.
{"material": "amorphous SiO₂/largely crystalline HfO₂ with an oxide layer of 75% Ti and 25% Pr", "family": "dipole layers between amorphous silica and largely crystalline hafnia", "design": {"dopant": "Ti", "codopant": "Pr", "share": 25}, "added_cations_1e14_per_cm2": {"Pr": 1.81, "Ti": 5.44}, "method": "Learned potentials made this structure. NEP89 quenched the two films, and PET-MAD relaxed them, and then, with every mass set to 25 u, melted the middle of the stack at 5000 K, held it at 3200 K for 4.5 ps, cooled it to 1400 K in 9 ps and then to 100 K, and relaxed it. r²SCAN in our DFT code at 500 eV (PAW, Γ point, dipole correction) then relaxed it for up to 12 steps, towards 0.12 eV/Å. Atoms tagged 0 stayed where the potentials put them, and those tagged 2 moved as one body. The undoped stacks' and crystalline oxides' values were calculated beforehand in our DFT code, with the same PAW files. A threshold shift is the vacuum step of a blank, which is the same stack with a layer of HfO₂, less this stack's. The learned potential is poor for open 4f shells, so it melted La in place of Pr, and only the DFT relaxation tells the two apart. There Pr is trivalent, with its 4f electrons held in the core, so their levels are left out of the gap.", "check_against_measurements": "This method missed its check: for six elements, differences between mean shifts were 0.32 V off, where 0.25 was allowed and predicting no change gives 0.44. That supports a large change's direction, and not its size. The other quantities are unchecked. No measured shift was compared for Pr. Measured with Ti alone, in other stacks: about +0.25 V for 1 nm of its oxide (Maeng et al., Applied Physics Letters 96, 082905, 2010).", "limits": "There is no silicon channel, gate metal or fixed charge, and the layer was put at the interface by hand. The potentials have no explicit long-range electrostatics. PET-MAD's energies favour large dipoles more than r²SCAN's do, so it probably exaggerates differences between layers. The slab's free faces can set its gap. The melt's height is fixed by an assumed volume for each oxide, which the added thickness mostly repeats.", "note": "This is one small glass. Its step scatters from glass to glass by 0.6 to 1.2 V, depending on the layer, so only the mean of many is a prediction. A state's shares are as our DFT code divides it among the atoms, and another division would give other shares.", "caution": "Some of these results are doubtful; see the notes after them.", "zero_of_the_shifts": "The blank only adds HfO₂ to HfO₂, which should shift nothing, yet its vacuum step lies 0.26 ± 0.05 V from that of the stack with no layer, for an unknown cause. So the zero of these shifts is unsure by about that much, and those from the blank were mostly more negative than the measured ones. This layer's mean shift is negative from the blank and positive from the stack with no layer, so the calculation doesn't show which way it moves a threshold.", "threshold_shift_of_all_cells_V": {"mean": -0.144, "standard_error": 0.068, "cells": 127, "mean_from_the_stack_with_no_layer": 0.122}, "r2SCAN": {"vacuum_step_hafnia_less_silica_eV": -1.24, "slab_gap_eV": 2.536, "highest_filled_state_shares": {"O": 0.95, "Si": 0.02, "Hf": 0.01, "Pr": 0.0, "Ti": 0.01}, "lowest_empty_state_shares": {"O": 0.2, "Si": 0.0, "Hf": 0.03, "Pr": 0.0, "Ti": 0.77}, "threshold_shift_V": -0.462, "largest_force_left_eV_per_angstrom": 0.049, "dopants": {"Pr": {"effective_coordination_number": 5.67, "oxygen_bond_angstrom": 2.433, "share_of_its_oxygens_on_Si": 0.45, "share_of_its_oxygens_on_Hf": 0.45}, "Ti": {"effective_coordination_number": 4.67, "oxygen_bond_angstrom": 1.896, "share_of_its_oxygens_on_Si": 0.4, "share_of_its_oxygens_on_Hf": 0.6}}, "Si_O_Si_bridges": 40, "oxygens_on_one_Si": 16, "O_O_bonds": 0}, "structure_from_the_learned_potentials": {"cell_angstrom": [10.5, 10.5, 29.0], "elements": "O O O O O Si Si Si Si O Si Si O O O O O O O O Si Si O O Si Si O O O O Si O O Si Si O O Si O O Si Si Si Si O Si O O O O O O Si Si O O O Si O O O O O Si O O O O O Si O O Hf O Hf Hf Hf Hf O O O O O O O O O O O Hf O O O O O O O O O O O O O O Hf Hf Hf O O O O O Hf Hf Hf O O O O O Hf Hf Hf Hf Hf Hf O Hf O Hf Hf O O O O O Hf Hf O O Hf O O O O O O Pr O O O O O Ti O O O Ti Ti Ti O O Pr O O Ti Ti", "tags": "01101001111001001110010101100011110000111111101110000111000000000011100122111121112121122122212112121221121221212121121212212222112211112122211211111111111111111111111", "positions_angstrom": [[1.5, 6.109, 8.694], [10.043, 9.429, 12.376], [1.89, 8.014, 11.795], [9.453, 1.032, 5.367], [2.663, 6.398, 15.253], [4.208, 8.184, 6.372], [9.647, 2.476, 6.162], [0.403, 5.993, 16.937], [0.609, 8.927, 11.288], [4.056, 9.411, 10.975], [7.269, 3.835, 9.539], [3.072, 6.487, 8.56], [7.533, 4.379, 8.063], [9.614, 6.794, 12.625], [8.498, 3.562, 5.748], [2.8, 2.696, 7.686], [2.408, 1.811, 9.985], [1.081, 5.117, 12.712], [9.086, 4.311, 12.312], [9.347, 2.106, 7.725], [7.524, 4.675, 6.477], [10.189, 5.461, 11.91], [7.769, 8.031, 7.806], [2.249, 1.285, 12.69], [6.704, 9.218, 7.836], [0.117, 6.816, 9.12], [5.24, 2.626, 17.387], [3.265, 4.152, 5.602], [8.193, 6.123, 6.092], [9.105, 8.671, 5.566], [1.538, 1.252, 11.231], [7.081, 3.389, 15.389], [9.192, 0.443, 9.856], [5.577, 2.497, 11.281], [9.963, 10.041, 5.878], [0.976, 9.902, 5.359], [5.645, 8.907, 6.65], [2.952, 1.328, 8.551], [5.715, 0.817, 11.157], [0.15, 2.086, 11.308], [5.599, 8.979, 17.208], [3.461, 7.868, 11.368], [9.131, 1.626, 10.978], [7.499, 4.627, 12.083], [10.157, 5.696, 10.275], [2.338, 2.895, 6.129], [8.421, 1.036, 12.299], [3.595, 6.856, 10.09], [7.281, 5.104, 10.54], [3.351, 7.867, 7.725], [0.69, 3.065, 5.997], [9.98, 10.101, 7.5], [4.397, 5.188, 6.24], [5.03, 10.313, 10.007], [5.977, 9.224, 9.3], [7.002, 5.831, 13.01], [5.934, 4.643, 6.037], [2.359, 10.478, 5.974], [3.961, 5.355, 7.808], [3.424, 9.337, 5.552], [2.252, 0.192, 7.606], [2.692, 1.472, 5.379], [4.458, 0.77, 8.814], [8.807, 7.499, 6.699], [10.143, 7.243, 7.562], [4.354, 6.725, 5.625], [0.045, 8.189, 9.952], [4.163, 2.785, 11.942], [5.828, 3.084, 9.776], [9.003, 0.622, 8.282], [7.481, 0.161, 7.852], [4.342, 7.558, 12.692], [3.864, 5.038, 23.212], [5.014, 3.287, 23.637], [8.447, 5.298, 19.514], [6.292, 1.642, 15.859], [3.53, 6.906, 17.188], [7.671, 8.588, 19.498], [10.264, 3.297, 23.641], [6.142, 3.164, 19.88], [8.005, 6.14, 15.329], [1.205, 3.354, 20.066], [2.572, 3.294, 23.588], [3.505, 3.346, 19.09], [5.335, 5.038, 21.823], [1.062, 1.668, 17.947], [9.287, 7.328, 19.359], [5.334, 8.54, 21.821], [10.261, 10.296, 23.636], [2.328, 1.757, 19.464], [7.819, 10.294, 23.587], [7.861, 8.544, 21.629], [5.335, 1.541, 21.818], [7.09, 0.289, 14.594], [2.57, 10.291, 23.584], [1.527, 10.166, 19.96], [4.836, 5.479, 16.693], [2.614, 1.546, 21.629], [1.286, 6.803, 20.018], [2.612, 8.545, 21.624], [9.58, 2.626, 16.645], [5.011, 10.29, 23.634], [5.009, 6.788, 23.636], [9.008, 3.286, 19.469], [5.259, 4.371, 18.396], [1.2, 10.296, 22.111], [5.818, 1.348, 18.99], [7.863, 5.042, 21.631], [10.26, 6.793, 23.637], [4.633, 1.53, 14.502], [7.818, 6.797, 23.587], [4.871, 8.168, 15.955], [6.453, 3.29, 22.111], [9.331, 1.625, 18.519], [1.203, 3.297, 22.113], [9.251, 10.026, 19.515], [6.875, 6.692, 19.986], [7.864, 1.546, 21.63], [3.967, 5.919, 19.026], [7.821, 3.294, 23.588], [8.466, 4.449, 16.288], [3.862, 8.539, 23.209], [9.112, 8.543, 23.215], [2.226, 5.068, 19.57], [6.449, 6.79, 22.112], [9.116, 5.043, 23.215], [2.568, 6.795, 23.58], [3.867, 1.54, 23.212], [10.195, 10.064, 17.313], [0.724, 1.611, 15.896], [6.451, 10.292, 22.111], [0.084, 8.545, 21.825], [7.502, 1.37, 17.802], [9.759, 5.304, 17.848], [3.918, 0.397, 19.363], [6.638, 3.243, 12.287], [9.116, 1.546, 23.216], [0.229, 8.702, 18.927], [0.086, 1.549, 21.825], [2.613, 5.04, 21.627], [1.198, 6.794, 22.108], [4.678, 8.413, 18.486], [6.494, 10.227, 19.988], [0.084, 5.044, 21.823], [5.414, 0.075, 17.071], [1.328, 10.249, 10.722], [3.537, 4.344, 13.903], [5.139, 5.938, 14.395], [0.311, 7.615, 16.937], [7.302, 8.628, 13.232], [8.354, 2.788, 10.141], [1.68, 10.302, 15.587], [0.169, 5.214, 15.522], [3.366, 2.467, 13.588], [7.266, 4.822, 17.931], [1.851, 5.594, 17.583], [9.339, 8.539, 14.743], [3.261, 9.148, 19.628], [8.363, 7.222, 13.86], [0.197, 9.292, 15.795], [7.103, 8.573, 17.575], [2.29, 8.493, 18.264], [5.323, 9.751, 13.443], [1.746, 2.974, 14.848], [9.898, 0.496, 14.794], [1.816, 4.965, 14.401], [8.755, 10.192, 13.567]]}, "structure_after_r2SCAN": {"cell_angstrom": [10.5, 10.5, 29.0], "elements": "O O O O O Si Si Si Si O Si Si O O O O O O O O Si Si O O Si Si O O O O Si O O Si Si O O Si O O Si Si Si Si O Si O O O O O O Si Si O O O Si O O O O O Si O O O O O Si O O Hf O Hf Hf Hf Hf O O O O O O O O O O O Hf O O O O O O O O O O O O O O Hf Hf Hf O O O O O Hf Hf Hf O O O O O Hf Hf Hf Hf Hf Hf O Hf O Hf Hf O O O O O Hf Hf O O Hf O O O O O O Pr O O O O O Ti O O O Ti Ti Ti O O Pr O O Ti Ti", "tags": "01101001111001001110010101100011110000111111101110000111000000000011100122111121112121122122212112121221121221212121121212212222112211112122211211111111111111111111111", "positions_angstrom": [[1.5, 6.109, 8.694], [9.897, 9.507, 12.254], [1.798, 8.086, 11.774], [9.453, 1.032, 5.367], [2.463, 6.599, 14.983], [4.208, 8.184, 6.372], [9.647, 2.476, 6.162], [0.153, 6.17, 16.639], [0.499, 8.966, 11.232], [3.965, 9.444, 10.917], [7.218, 3.826, 9.506], [3.072, 6.487, 8.56], [7.533, 4.379, 8.063], [9.455, 6.878, 12.436], [8.498, 3.562, 5.748], [2.8, 2.696, 7.686], [2.368, 1.814, 9.958], [0.961, 5.207, 12.498], [8.948, 4.378, 12.275], [9.347, 2.106, 7.725], [7.524, 4.675, 6.477], [10.029, 5.516, 11.781], [7.769, 8.031, 7.806], [2.201, 1.282, 12.617], [6.704, 9.218, 7.836], [0.095, 6.798, 9.086], [5.015, 2.879, 17.1], [3.265, 4.152, 5.602], [8.193, 6.123, 6.092], [9.105, 8.671, 5.566], [1.47, 1.252, 11.172], [6.816, 3.644, 15.093], [9.165, 0.467, 9.852], [5.473, 2.525, 11.217], [9.963, 10.041, 5.878], [0.976, 9.902, 5.359], [5.645, 8.907, 6.65], [2.952, 1.328, 8.551], [5.596, 0.84, 11.186], [0.106, 2.12, 11.291], [5.33, 9.23, 16.886], [3.356, 7.922, 11.326], [9.091, 1.682, 10.931], [7.361, 4.672, 12.015], [10.018, 5.663, 10.144], [2.338, 2.895, 6.129], [8.284, 1.155, 12.208], [3.552, 6.87, 10.097], [7.154, 5.116, 10.467], [3.351, 7.867, 7.725], [0.69, 3.065, 5.997], [9.98, 10.101, 7.5], [4.397, 5.188, 6.24], [5.007, 10.313, 10.002], [5.977, 9.235, 9.308], [6.854, 5.929, 12.848], [5.934, 4.643, 6.037], [2.359, 10.478, 5.974], [3.961, 5.355, 7.808], [3.424, 9.337, 5.552], [2.252, 0.192, 7.606], [2.692, 1.472, 5.379], [4.458, 0.77, 8.814], [8.807, 7.499, 6.699], [10.143, 7.243, 7.562], [4.354, 6.725, 5.625], [-0.008, 8.161, 9.922], [4.036, 2.904, 11.782], [5.803, 3.029, 9.701], [9.003, 0.622, 8.282], [7.481, 0.161, 7.852], [4.23, 7.647, 12.653], [3.534, 5.249, 22.874], [4.684, 3.498, 23.299], [8.171, 5.504, 19.21], [6.141, 1.858, 15.62], [3.257, 7.137, 16.895], [7.36, 8.792, 19.163], [9.934, 3.508, 23.303], [5.863, 3.391, 19.59], [7.745, 6.35, 15.142], [0.91, 3.56, 19.732], [2.242, 3.506, 23.25], [3.223, 3.568, 18.763], [5.004, 5.249, 21.485], [0.782, 1.873, 17.642], [8.964, 7.52, 19.032], [5.003, 8.751, 21.483], [9.93, 10.507, 23.298], [2.051, 1.984, 19.144], [7.488, 10.505, 23.249], [7.53, 8.755, 21.291], [5.005, 1.752, 21.48], [6.912, 0.414, 14.447], [2.239, 10.502, 23.246], [1.235, 10.384, 19.633], [4.624, 5.765, 16.478], [2.283, 1.758, 21.291], [0.947, 6.996, 19.682], [2.281, 8.756, 21.286], [9.304, 2.787, 16.331], [4.681, 10.501, 23.296], [4.678, 6.999, 23.298], [8.735, 3.475, 19.158], [4.992, 4.613, 18.139], [0.869, 10.508, 21.773], [5.529, 1.573, 18.686], [7.532, 5.254, 21.294], [9.93, 7.004, 23.299], [4.484, 1.667, 14.312], [7.487, 7.008, 23.249], [4.64, 8.449, 15.592], [6.122, 3.502, 21.774], [9.077, 1.818, 18.234], [0.872, 3.508, 21.775], [8.953, 10.207, 19.222], [6.552, 6.889, 19.64], [7.534, 1.757, 21.292], [3.664, 6.155, 18.753], [7.491, 3.505, 23.25], [8.235, 4.633, 16.028], [3.532, 8.75, 22.872], [8.782, 8.754, 22.877], [1.934, 5.275, 19.241], [6.118, 7.001, 21.774], [8.785, 5.254, 22.878], [2.238, 7.006, 23.242], [3.537, 1.751, 22.874], [9.959, 10.218, 17.064], [0.491, 1.793, 15.607], [6.12, 10.503, 21.773], [-0.247, 8.756, 21.487], [7.241, 1.575, 17.526], [9.536, 5.477, 17.578], [3.624, 0.625, 19.031], [6.509, 3.29, 12.229], [8.786, 1.757, 22.878], [-0.063, 8.866, 18.655], [-0.245, 1.76, 21.487], [2.283, 5.251, 21.289], [0.867, 7.005, 21.77], [4.391, 8.649, 18.133], [6.175, 10.424, 19.658], [-0.247, 5.255, 21.485], [5.133, 0.325, 16.791], [1.239, 10.268, 10.637], [3.403, 4.489, 13.741], [5.01, 6.061, 14.225], [0.083, 7.785, 16.665], [7.106, 8.764, 13.034], [8.353, 2.848, 10.094], [1.485, 10.503, 15.39], [-0.06, 5.389, 15.226], [3.229, 2.608, 13.425], [7.019, 5.007, 17.64], [1.615, 5.776, 17.256], [9.134, 8.652, 14.544], [2.969, 9.384, 19.312], [8.166, 7.352, 13.638], [-0.004, 9.478, 15.552], [6.83, 8.809, 17.232], [2.009, 8.682, 17.988], [5.053, 9.847, 13.413], [1.574, 3.141, 14.614], [9.69, 0.612, 14.591], [1.67, 5.119, 14.186], [8.512, 10.266, 13.408]]}, "notes_on_the_results": {"known_limit": "Where our DFT code holds a lanthanide's 4f shell in the core, it uses pslibrary's PAW files with an added f projector. That projector was set by agreement with VASP, so a repeat in VASP isn't wholly independent. "}, "run_times": ["melt and quench of 2 cells with the learned potential PET-MAD, 64 runs (167 atoms): 2,218 to 6,392 s each on 4 vCPUs (AMD EPYC, Intel Xeon).", "r²SCAN relaxation in our DFT code, 128 runs (167 atoms): 130 to 1,013 s each on 16 vCPUs (AMD EPYC, Intel Xeon).", "HSE06 single point in our DFT code, 4 runs (167 atoms): 500 to 757 s each on 16 vCPUs (AMD EPYC)."]}